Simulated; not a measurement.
{"series": "The ions of LaH₃₋ₙ(NH2)ₙ, in the gas", "what_changes": "the number of H ligands that NH2 replaces, n", "about": "These values are gathered from the members' own records, and the series may have further members that aren't given here. A pair of members is compared in the methods that have both. The methods disagree on it if two put it in opposite orders, each by more than any stated margin, and it's otherwise too close to tell if one is within that margin. Signs are counted likewise. A percentage is null where the mean size is within the margin. Agreement between methods doesn't show that they're right.", "quantities": [{"quantity": "the vertical ionisation energy, in eV", "methods_and_checks": ["Single points in PySCF, in a triple-zeta basis with diffuse functions (quadruple zeta for CCSD(T)), on ωB97X-D3(BJ) structures, with a shared spin–orbit shift and, unless the value is vertical, zero-point energy. A member may never have been made. The check that follows covers only the members that are marked as within it. On 24 measured vertical ionisation energies of transition metals' compounds (d⁰ and d¹⁰ halides and oxides, metallocenes and two carbonyls), ωB97M-V is off by a mean of 0.22 eV (2.3%), which passes the limit of 5% that was set beforehand, as do its trends."], "members": [{"member": "LaH3", "ωB97M-V": 9.11, "PBE0-D3(BJ)": 8.78, "r²SCAN-D4": 8.6, "B2GP-PLYP-D3(BJ)": 8.99, "CCSD(T)": 9.01}, {"member": "LaH2(NH2)", "ωB97M-V": 8.64, "PBE0-D3(BJ)": 8.31, "r²SCAN-D4": 8.13, "B2GP-PLYP-D3(BJ)": 8.43, "CCSD(T)": 8.53}, {"member": "La(NH2)3", "ωB97M-V": 8.41, "PBE0-D3(BJ)": 7.75, "r²SCAN-D4": 7.42, "B2GP-PLYP-D3(BJ)": 8.11, "CCSD(T)": 8.34}], "agreement": {"margin": 0.05, "all methods": {"on_each_member's_sign": {"agree": 3, "disagree": 0}, "on_each_pair's_order": {"agree": 3, "disagree": 0}}, "PBE0-D3(BJ) against ωB97M-V": {"on_each_member's_sign": {"agree": 3, "disagree": 0}, "on_each_pair's_order": {"agree": 3, "disagree": 0}, "mean_difference": -0.44, "mean_absolute_difference_as_percent_of_the_mean_size": 5.0, "mean_absolute_difference_in_changes_between_members_as_percent_of_their_mean_size": 47.1}, "r²SCAN-D4 against ωB97M-V": {"on_each_member's_sign": {"agree": 3, "disagree": 0}, "on_each_pair's_order": {"agree": 3, "disagree": 0}, "mean_difference": -0.67, "mean_absolute_difference_as_percent_of_the_mean_size": 7.7, "mean_absolute_difference_in_changes_between_members_as_percent_of_their_mean_size": 68.6}, "B2GP-PLYP-D3(BJ) against ωB97M-V": {"on_each_member's_sign": {"agree": 3, "disagree": 0}, "on_each_pair's_order": {"agree": 3, "disagree": 0}, "mean_difference": -0.21, "mean_absolute_difference_as_percent_of_the_mean_size": 2.4, "mean_absolute_difference_in_changes_between_members_as_percent_of_their_mean_size": 25.7}, "CCSD(T) against ωB97M-V": {"on_each_member's_sign": {"agree": 3, "disagree": 0}, "on_each_pair's_order": {"agree": 3, "disagree": 0}, "mean_difference": -0.0933, "mean_absolute_difference_as_percent_of_the_mean_size": 1.1, "mean_absolute_difference_in_changes_between_members_as_percent_of_their_mean_size": 5.7}}}, {"quantity": "the adiabatic ionisation energy, in eV", "methods_and_checks": ["Single points in PySCF, in a triple-zeta basis with diffuse functions (quadruple zeta for CCSD(T)), on ωB97X-D3(BJ) structures, with a shared spin–orbit shift and, unless the value is vertical, zero-point energy. A member may never have been made. Each ion has the lowest form that any start reached. Other isomers weren't searched for, and may lie lower. The check that follows covers only the members that are marked as within it. On 23 measured adiabatic ionisation energies of transition metals' compounds (small oxides, carbonyls, Cp compounds and three monofluorides), ωB97M-V is off by a mean of 0.22 eV (2.9%), which passes the limit of 5% that was set beforehand, as do its trends."], "members": [{"member": "LaH3", "note": "LaH3⁺ has 1 new H–H contact at a bonding distance (0.77 Å). So this value isn't comparable with an intact ion's.", "ωB97M-V": 6.59, "PBE0-D3(BJ)": 6.5, "r²SCAN-D4": 6.47, "B2GP-PLYP-D3(BJ)": 6.43, "CCSD(T)": 6.52}, {"member": "LaH2(NH2)", "note": "LaH2(NH2)⁺ has 1 new N–H contact at a bonding distance (1.02 Å). So this value isn't comparable with an intact ion's.", "ωB97M-V": 6.5, "PBE0-D3(BJ)": 6.33, "r²SCAN-D4": 6.36, "B2GP-PLYP-D3(BJ)": 6.33, "CCSD(T)": 6.43}, {"member": "La(NH2)3", "ωB97M-V": 7.63, "PBE0-D3(BJ)": 7.38, "r²SCAN-D4": 7.22, "B2GP-PLYP-D3(BJ)": 7.59, "CCSD(T)": 7.67}], "agreement": {"margin": 0.05, "all methods": {"on_each_member's_sign": {"agree": 3, "disagree": 0}, "on_each_pair's_order": {"agree": 3, "disagree": 0}}, "PBE0-D3(BJ) against ωB97M-V": {"on_each_member's_sign": {"agree": 3, "disagree": 0}, "on_each_pair's_order": {"agree": 3, "disagree": 0}, "mean_difference": -0.17, "mean_absolute_difference_as_percent_of_the_mean_size": 2.5, "mean_absolute_difference_in_changes_between_members_as_percent_of_their_mean_size": 14.2}, "r²SCAN-D4 against ωB97M-V": {"on_each_member's_sign": {"agree": 3, "disagree": 0}, "on_each_pair's_order": {"agree": 3, "disagree": 0}, "mean_difference": -0.223, "mean_absolute_difference_as_percent_of_the_mean_size": 3.2, "mean_absolute_difference_in_changes_between_members_as_percent_of_their_mean_size": 25.7}, "B2GP-PLYP-D3(BJ) against ωB97M-V": {"on_each_member's_sign": {"agree": 3, "disagree": 0}, "on_each_pair's_order": {"agree": 3, "disagree": 0}, "mean_difference": -0.123, "mean_absolute_difference_as_percent_of_the_mean_size": 1.8, "mean_absolute_difference_in_changes_between_members_as_percent_of_their_mean_size": 11.5}, "CCSD(T) against ωB97M-V": {"on_each_member's_sign": {"agree": 3, "disagree": 0}, "on_each_pair's_order": {"agree": 3, "disagree": 0}, "mean_difference": -0.0333, "mean_absolute_difference_as_percent_of_the_mean_size": 0.9, "mean_absolute_difference_in_changes_between_members_as_percent_of_their_mean_size": 9.7}}}, {"quantity": "the adiabatic electron affinity, in eV", "methods_and_checks": ["Single points in PySCF, in a triple-zeta basis with diffuse functions (quadruple zeta for CCSD(T)), on ωB97X-D3(BJ) structures, with a shared spin–orbit shift and, unless the value is vertical, zero-point energy. A member may never have been made. Each ion has the lowest form that any start reached. Other isomers weren't searched for, and may lie lower. The check that follows covers only the members that are marked as within it. On 36 measured adiabatic electron affinities of transition metals' compounds (mostly oxides and carbonyls, with only two halides), ωB97M-V is off by a mean of 0.20 eV (9.8%), which passes the limit of 12% that was set beforehand, as do its trends."], "members": [{"member": "LaH3", "ωB97M-V": 0.72, "PBE0-D3(BJ)": 0.86, "r²SCAN-D4": 0.91, "B2GP-PLYP-D3(BJ)": 0.81, "CCSD(T)": 0.85}, {"member": "LaH2(NH2)", "ωB97M-V": 0.48, "PBE0-D3(BJ)": 0.62, "r²SCAN-D4": 0.65, "B2GP-PLYP-D3(BJ)": 0.59, "CCSD(T)": 0.64}, {"member": "La(NH2)3", "ωB97M-V": 0.13, "PBE0-D3(BJ)": 0.27, "r²SCAN-D4": 0.28, "B2GP-PLYP-D3(BJ)": 0.26, "CCSD(T)": 0.32}], "agreement": {"margin": 0.05, "all methods": {"on_each_member's_sign": {"agree": 3, "disagree": 0}, "on_each_pair's_order": {"agree": 3, "disagree": 0}}, "PBE0-D3(BJ) against ωB97M-V": {"on_each_member's_sign": {"agree": 3, "disagree": 0}, "on_each_pair's_order": {"agree": 3, "disagree": 0}, "mean_difference": 0.14, "mean_absolute_difference_as_percent_of_the_mean_size": 31.6, "mean_absolute_difference_in_changes_between_members_as_percent_of_their_mean_size": 0.0}, "r²SCAN-D4 against ωB97M-V": {"on_each_member's_sign": {"agree": 3, "disagree": 0}, "on_each_pair's_order": {"agree": 3, "disagree": 0}, "mean_difference": 0.17, "mean_absolute_difference_as_percent_of_the_mean_size": 38.3, "mean_absolute_difference_in_changes_between_members_as_percent_of_their_mean_size": 6.8}, "B2GP-PLYP-D3(BJ) against ωB97M-V": {"on_each_member's_sign": {"agree": 3, "disagree": 0}, "on_each_pair's_order": {"agree": 3, "disagree": 0}, "mean_difference": 0.11, "mean_absolute_difference_as_percent_of_the_mean_size": 24.8, "mean_absolute_difference_in_changes_between_members_as_percent_of_their_mean_size": 6.8}, "CCSD(T) against ωB97M-V": {"on_each_member's_sign": {"agree": 3, "disagree": 0}, "on_each_pair's_order": {"agree": 3, "disagree": 0}, "mean_difference": 0.16, "mean_absolute_difference_as_percent_of_the_mean_size": 36.1, "mean_absolute_difference_in_changes_between_members_as_percent_of_their_mean_size": 10.2}}}, {"quantity": "the peak of the total cross section for ionisation by electrons, in Å²", "methods_and_checks": ["The binary-encounter-Bethe (BEB) model, on PySCF's Hartree–Fock orbitals with its threshold moved to DFT's ionisation energy, or on G₀W₀'s levels from ωB97X-D3(BJ). Both have core potentials beyond Ne. On 1 measured peak cross section of a transition metal's compound, BEB on Hartree–Fock's levels is off by 0.30 Å² (2.0%), but that is too few to judge."], "members": [{"member": "LaH3", "BEB on Hartree–Fock's levels": 8.28, "BEB on G₀W₀'s levels": 8.7}, {"member": "LaH2(NH2)", "BEB on Hartree–Fock's levels": 9.78, "BEB on G₀W₀'s levels": 10.8}, {"member": "La(NH2)3", "BEB on Hartree–Fock's levels": 13.8, "BEB on G₀W₀'s levels": 15.7}], "agreement": {"BEB on G₀W₀'s levels against BEB on Hartree–Fock's levels": {"on_each_member's_sign": {"agree": 3, "disagree": 0}, "on_each_pair's_order": {"agree": 3, "disagree": 0}, "mean_difference": 1.11, "mean_absolute_difference_as_percent_of_the_mean_size": 10.5, "mean_absolute_difference_in_changes_between_members_as_percent_of_their_mean_size": 26.8}}}, {"quantity": "the mean static electronic polarisability, in Å³", "methods_and_checks": ["ωB97M-V without its VV10 term, in PySCF, with all electrons in x2c-TZVPPall and diffuse functions. The polarisability is the electronic part alone, from the dipole in small static fields. The check that follows covers only the members that are marked as within it. On 16 measured polarisabilities (of hydrides, halides, three metallocenes and OsO4), ωB97M-V is off by a mean of 0.31 Å³ (3.6%), which passes the limit of 6% that was set beforehand, as do its trends."], "members": [{"member": "LaH3", "ωB97M-V": 9.23}, {"member": "LaH2(NH2)", "ωB97M-V": 10.2}, {"member": "La(NH2)3", "ωB97M-V": 11.9}]}]}